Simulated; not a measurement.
{"formula": "YPt3", "space_group": "Pm-3m", "property": "surface energy and work function", "of": {"face": "(1 1 1)", "termination": "YPt3, with YPt3 at 2.37 Å beneath it as cut"}, "method": {"name": "r²SCAN on a slab", "program": "dft", "known_error": "In our r²SCAN tests, work functions were 0.2 eV too low on average and up to 0.7 (37 faces of 16 crystals), and five elements' mean surface energies within 21% of measurement; compounds' are untested."}, "notes": ["The surface stress is rough: in our test on one face of a metal, it went from 0.8 to 1.9 N/m with the mesh and the thickness.", "The cut breaks 20.6 Pt–Pt (2.90 Å) and 20.6 Y–Pt (2.90 Å) bonds per nm², for the two new faces together.", "The slab is bare and stoichiometric. A learned potential (PET-OMat) chose its cut and starting positions, from which r²SCAN relaxed it. A reconstruction may have been missed, and no other thickness was tried.", "The values leave out spin–orbit coupling."], "structure": {"cell": {"a": 4.096}, "sites": [["Y", "1a", 0, 0, 0], ["Pt", "3c", 0, 0.5, 0.5]], "relaxed_in": "r²SCAN", "starting_structure": "a measured one from the Crystallography Open Database", "slab": {"atoms": 28, "thickness_A": 16.6, "surface_cell": {"a": 5.79, "b": 5.79, "gamma": 60.0}}}, "values": {"surface_energy_J_per_m2": 1.71, "work_function_eV": 4.34, "tensile_surface_stress_averaged_over_directions_N_per_m": 2.7, "outer_atoms_move_out_from_slab_middle_A": {"Pt": -0.07, "Y": 0.13}}, "ground_state": {"method": "r²SCAN", "program": "dft", "energy_above_hull_meV_per_atom": 0, "magnetic_order": "none"}, "run_times": {"this_property": ["The learned potential PET-OMat, first guess at the structure, which DFT may not use (4 atoms): 13 s on 4 vCPUs (Intel Xeon).", "The learned potential PET-OMat, screening and relaxations of candidate slabs, 3 runs (at most 112 atoms): from 24 s (1 face) to 87 s (8 faces) on 16 vCPUs, summing to 2.3 min.", "r²SCAN relaxation in a fixed cell, 2 runs (cell with vacuum, 4 steps): 49 s (28 atoms, 49 k-points) and 1.9 min (40 atoms, 35 k-points) on 4 vCPUs.", "r²SCAN relaxation in a fixed cell, 3 runs (cell with vacuum, 4 steps): from 14 s (16 atoms, 81 k-points) to 33 s (32 atoms, 49 k-points) on 16 vCPUs (AMD EPYC), summing to 73 s.", "r²SCAN single point, 6 runs: from 16 s (4 atoms, 3,136 k-points) to 57 s (8 atoms, 1,610 k-points) on 4 vCPUs, summing to 3.2 min.", "r²SCAN single point, 3 runs (cell with vacuum): from 16 s (16 atoms, 196 k-points) to 54 s (32 atoms, 100 k-points) on 16 vCPUs (AMD EPYC), summing to 1.7 min.", "r²SCAN single point (40 atoms, 70 k-points, cell with vacuum): 4 s on one H100 GPU.", "Together these used 1.8 vCPU-hours and 4 s of an H100.", "These runs were for 5 cuts of its faces together."]}}